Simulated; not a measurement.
{"formula": "ScAlSi", "space_group": "Cmcm", "property": "electric field gradients and quadrupole couplings", "method": {"name": "r²SCAN", "program": "dft", "known_error": "In our tests on 74 crystals, 83 quadrupole couplings of various elements lay typically 10% from the measured ones, and within 25% four times in five, though small ones can be far off."}, "notes": ["The gradients are for atoms at rest. Vzz is the tensor's principal value of largest size. A coupling is the size of eQVzz/h, for the isotope's tabulated quadrupole moment Q (Stone, IAEA, INDC(NDS)-0833, 2021)."], "caution": "Some of these results are doubtful; see the notes after them.", "values": {"sites": {"Sc": {"Vzz_1e21_V_per_m2": 0.36, "asymmetry": 0.35, "isotope": "45Sc", "quadrupole_coupling_size_MHz": 1.92, "highest_NQR_line_MHz": 0.406}, "Al": {"Vzz_1e21_V_per_m2": -1.36, "asymmetry": 0.36, "Vzz_axis": "at 83° to its shortest bond (to Si)", "isotope": "27Al", "quadrupole_coupling_size_MHz": 4.81, "highest_NQR_line_MHz": 1.41}, "Si": {"Vzz_1e21_V_per_m2": 1.33, "asymmetry": 0.85}}}, "structure": {"cell": {"a": 3.889, "b": 9.689, "c": 5.472}, "sites": [["Sc", "4c", 0, 0.3058, 0.25], ["Al", "4a", 0, 0, 0], ["Si", "4c", 0, 0.6066, 0.25]], "relaxed_in": "r²SCAN", "starting_structure": "a calculated one, made by putting other elements into a structure from the Materials Project or the Crystallography Open Database and relaxing it with the learned potential PET-OMat"}, "ground_state": {"method": "r²SCAN", "program": "dft", "energy_above_hull_meV_per_atom": 11, "magnetic_order": "none"}, "notes_on_the_results": {"notes": ["By Löwdin's projections, Al's p orbital along the axis of Vzz holds 0.93 electrons, and the two across it 0.67 each on average. These counts move charge from anions to cations, so they compare only between sites with like neighbours, and to about 0.03 electron. In our tests such counts followed large changes of a gradient, but not always those of about 10%.", "At Sc and Si, a coarser mesh of k-points may change the gradient by up to a quarter, or by 0.04 × 10²¹ V/m² where it is small.", "Where the asymmetry is near 1, Vzz's sign and axis say little."]}, "run_times": {"this_property": ["r²SCAN single point with electric field gradients (6 atoms, 3,960 k-points): 10 s on 16 vCPUs (AMD EPYC).", "r²SCAN single point with electric field gradients (6 atoms, 1,764 k-points): 19 s on 4 vCPUs (AMD EPYC).", "r²SCAN single point (6 atoms, 900 k-points): 15 s on 4 vCPUs (AMD EPYC).", "Together these used 4.9 vCPU-minutes."]}}